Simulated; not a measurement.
{"formula": "BiFeO3", "space_group": "R3c", "property": "relaxed structure and ground state", "method": {"name": "LDA", "program": "dft", "in_general": "The crystal is relaxed with density functional theory in a plane-wave PAW code, using LDA, the local density approximation, with spin. DFT starts from a learned potential's guess (PET-MAD or PET-OMat) where that lies near the starting structure, and from the starting structure too where the guess goes far. A few collinear magnetic orders are tried wherever a moment survives, and the relaxation keeps the starting symmetry unless such an order lowers it. All this is at 0 K, for perfectly ordered crystals, without zero-point energy, spin–orbit coupling, a Hubbard U or long-range dispersion forces.", "caveats": ["Spin–orbit coupling, which is left out, may narrow or close this gap. In our tests on 266 insulators with bismuth, pooled over methods from PBE and r²SCAN to hybrids and G₀W₀, it took 0.45 eV off the gap in the median, and up to 1.7.", "Its PAW files were made for PBE, and in tests two programs' LDA formation energies typically differed by 0.01 eV per atom, and by 0.02 in oxides."]}, "caution": "Some of these results are doubtful; see the notes after them.", "structure": {"cell": {"a": 5.482, "c": 13.35}, "sites": [["Bi", "6a", 0, 0, 0], ["Fe", "6a", 0, 0, 0.2301], ["O", "18b", 0.1041, 0.3512, 0.2936]], "relaxed_in": "LDA", "starting_structure": "a measured one from the Crystallography Open Database", "before_relaxation": {"space_group": "R3c", "cell": {"a": 5.579, "c": 13.869}, "sites": [["Bi", "6a", 0, 0, 0], ["Fe", "6a", 0, 0, 0.2202], ["O", "18b", 0.1136, 0.3514, 0.2852]]}}, "values": {"volume_Å3_per_atom": 11.58, "density_g_per_cm3": 8.97, "formation_energy_eV_per_atom": -1.434, "band_gap_eV": 0.48, "least_direct_gap_eV": 0.51, "magnetic_order": "antiferromagnetic", "net_spin_moment_μB_per_formula_unit": 0.0, "largest_atomic_spin_moment_μB": 3.18}, "measured": ["Measured at 298 K: a = 5.579 Å and c = 13.869 Å (Palewicz et al., Acta Crystallographica B, 2007; COD 2102909). The relaxed volume is 7.1% smaller. In the measured cell, the relaxed fractional coordinates put every atom within 0.10 Å of its measured place."], "notes_on_the_results": {"notes": ["Relaxed BiFeO₃: space group R3c, 10 atoms in the primitive cell, 11.58 Å³ per atom, 8.97 g/cm³", "Neighbours: Bi has 6 O (3 at 2.30 and 3 at 2.41 Å). Fe has 6 O (3 at 1.91 and 3 at 2.07 Å) [FeO₆ octahedron, angles 81 to 102°]. O has 2 Fe at 1.91 and 2.07 Å (152° apart) and 2 Bi at 2.30 and 2.41 Å. The shortest Bi–Fe distance is 3.07 Å, Bi–Bi 3.87 Å and Fe–Fe 3.87 Å.", "Formation energy: −1.434 eV per atom, from rhombohedral Bi (space group R-3m), hcp Fe (space group P6_3/mmc; LDA puts this form 160 meV per atom lower than bcc Fe) and O₂ molecules.", "Magnetism: antiferromagnetic, with no net moment. Spins are opposed in all of the Fe–Fe pairs at 3.87 Å and in none at 5.46 Å. The spins form alternating (101) layers, 2.2 Å apart. The pairs that O bridges at over 140° are Fe–O–Fe at 3.87 Å (152°), all opposed. The moments within atomic spheres, whose radii are about 0.4 of each atom's shortest bond and so grow with it, are Fe ±3.18, O ±0.06 μB.", "This is the lowest state found from 23 collinear starts. On one structure close to the final one, rougher runs with fewer k-points give the states these energies in meV per Fe, by the share of Fe–Fe pairs that are opposed: this order (all at 3.87 Å), −266; 2/3 at 3.87 Å, −144; 1/3 at 3.87 Å, −68; half at 3.87 Å, −67; parallel (2.5 μB on Fe), 0. With each relaxed and with the full k-points, this state lies 37 meV per Fe below parallel spins. In the list, the states at −144, −68, −67 and 0 are metals.", "The starting symmetry leaves electrons in a partly filled degenerate level, which this order's lower symmetry splits. Parallel spins weren't found with it split alike, so the difference between the two isn't a coupling of spins alone, and isn't counted as one.", "Band gap (LDA): 0.48 eV, indirect, from a point near k = (0.02, 0.01, 1.1) to the zone-boundary point k = (0, 0, 1.5). At their nearest, the two edges' k-points lie 0.19 Å⁻¹ apart. The least direct gap is 0.51 eV, at a point near k = (0, 0, 1.29). Spin–orbit coupling, which is left out, may narrow or close this gap. In our tests on 266 insulators with bismuth, pooled over methods from PBE and r²SCAN to hybrids and G₀W₀, it took 0.45 eV off the gap in the median, and up to 1.7. Here k is in the reciprocal axes of the conventional cell."]}, "run_times": {"this_calculation": ["LDA single point, 23 runs: from 5 s (10 atoms, 6×6×6 k-mesh, light settings) to 28 s (10 atoms, 9×9×9 k-mesh, spin-polarised) on 4 vCPUs (Intel Xeon), summing to 5.0 min.", "LDA single point, 6 runs (spin-polarised, light settings): from 6 s to 47 s (both of those: 20 atoms, 108 k-points) on 16 vCPUs, summing to 1.9 min.", "LDA relaxation, 5 runs (spin-polarised): from 10 s (10 atoms, 175 k-points, 8 steps) to 96 s (20 atoms, 200 k-points, 7 steps) on 16 vCPUs, summing to 3.0 min.", "LDA single point, 3 runs (10 atoms, spin-polarised, light settings): from 2.2 min (6×6×6 k-mesh) to 7.0 min (5×5×5 k-mesh) on 4 vCPUs (Intel Xeon), summing to 13 min.", "LDA single point with band energies (10 atoms, 7×7×7 k-mesh, bands at 175 k-points, spin-polarised): 23 s on 16 vCPUs (Intel Xeon).", "LDA single point with band energies, 2 runs (10 atoms, 7×7×7 k-mesh, spin-polarised): 18 s (bands at 19 k-points) and 22 s (bands at 47 k-points) on 4 vCPUs (Intel Xeon).", "Together these used 2.6 vCPU-hours."]}}